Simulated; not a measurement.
{"formula": "Na3HoI6", "space_group": "C2", "property": "effective masses", "method": {"name": "r²SCAN+rVV10 without spin–orbit coupling or phonons, as the bare bands' conductivity masses, averaged over each edge's carriers at 300 K", "program": "Our DFT code and BoltzTraP2 26.3.1", "known_error": "We have no test with 4f electrons in the core, and in our tests against HSE06 with spin–orbit coupling, r²SCAN's mean masses were 8% off for the electrons of 12 semiconductors and 13% off for the holes of nine, which were mostly too light."}, "notes": ["A carrier's mass is the harmonic mean over directions.", "The distance to the next band is the least at one k-point, among the states within 0.1 eV of the edge.", "Spin–orbit coupling on its heavy atoms can change the masses markedly.", "Real 4f levels, which are left out, can lie within the gap, and then take the place of a band edge.", "Coordinates of k are in the reciprocal axes of the conventional cell.", "The remaining notes are on the crystal's structure and ground state.", "Ho is calculated as trivalent, with its 4f electrons held in the core, so their moment and levels are left out. Its PAW file is pslibrary's, regenerated with an added f projector that was set by agreement with VASP.", "The gap in r²SCAN+rVV10 is usually too narrow, but the 4f levels that are left out, above all Pr's and Tb's, can really lie inside a wide gap, and make the real one narrower still.", "With spin–orbit coupling a gap in r²SCAN+rVV10 is usually too narrow, so it needn't be nearer the real one than the gap without.", "The ground state's values with spin–orbit coupling are our DFT code's without it, plus the changes that VASP finds in r²SCAN, since our DFT code can't add it with our PAW files that hold 4f electrons in the core."], "caution": "The crystal's structure or ground state is in some doubt; see the notes after the results.", "values": {"electron_mass_mₑ": 1.4, "electron_masses_by_direction_mₑ": {"at 12° from the normal to the bc plane": 1.1, "at 12° from c": 1.5, "along b": 1.5}, "electron_density_of_states_mass_mₑ": 2.6, "effective_density_of_conduction_states_at_300_K_per_cm3": 1.1e+20, "conduction_bottom_at": "zone-boundary point k = (0, 1, 0)", "distance_to_the_next_conduction_band_eV": 0.08, "hole_mass_mₑ": 1.7, "hole_masses_by_direction_mₑ": {"at 4° from the normal to the ab plane": 0.93, "at 4° from a": 2.4, "along b": 3.3}, "hole_density_of_states_mass_mₑ": 2.7, "effective_density_of_valence_states_at_300_K_per_cm3": 1.1e+20, "valence_top_at": "Γ", "distance_to_the_next_valence_band_eV": 0.0}, "structure": {"cell": {"a": 7.739, "b": 13.327, "c": 7.681, "beta": 110.08}, "sites": [["Na", "2a", 0, 0, 0], ["Na", "2a", 0, 0.3352, 0], ["Na", "2b", 0, 0.4965, 0.5], ["Ho", "2a", 0, 0.6681, 0], ["I", "4c", 0.2429, 0.5094, 0.2466], ["I", "4c", 0.2359, 0.6678, 0.7584], ["I", "4c", 0.2425, 0.8264, 0.2462]], "relaxed_in": "r²SCAN+rVV10", "starting_structure": "a calculated one, made by putting other elements into a structure from the Materials Project or the Crystallography Open Database and relaxing it with the learned potential PET-OMat"}, "ground_state": {"method": "r²SCAN+rVV10", "program": "our DFT code", "energy_above_hull_meV_per_atom": 10, "magnetic_order_without_4f_moments": "none"}, "notes_on_the_results": {"notes": ["The remaining notes are on the crystal's structure and ground state.", "Learned potentials relaxed some other structures of this formula and put them higher, and DFT didn't calculate them, so one may still be lower.", "The ground state's band edges weren't searched for again with spin–orbit coupling, so its gap with that may be too wide."]}, "run_times": {"this_property": ["Our DFT code, r²SCAN+rVV10 single point with band energies, 6 runs (10 atoms, 3×3×3 k-mesh): from 7 s (bands at 52 k-points) to 55 s (bands at 320 k-points) on 16 vCPUs, summing to 2.9 min.", "BoltzTraP2, band interpolation and Boltzmann transport (10 atoms, 8 bands, 621 irreducible k-points): 21 s on 4 vCPUs (AMD EPYC).", "Together these used 47 vCPU-minutes."]}}